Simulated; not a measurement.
{"formula": "Sn2H3CPO3Cl2", "space_group": "P-1", "property": "surface energy and band edges", "of": {"face": "(0 0 1)", "termination": "Cl, with Sn at 1.39 Å beneath it as cut"}, "method": {"name": "r²SCAN+rVV10 on a slab, with HSE06 for the band edges that are marked so", "program": "dft", "known_error": "In our tests on ten faces, ionisation energies were on average 0.4 eV off in HSE06 and 0.8 in r²SCAN, and up to 1.1 and 1.7 too low (MgO), and seven faces' affinities 0.3 and 0.4 eV off on average, and up to 0.9 and 1.2; the surface energy is untested."}, "notes": ["Layers, chains or molecules can stay where the learned potential left them, with forces under the limit, so the outer atoms' moves are unsure.", "The cut breaks only long contacts, 7.0 Sn–Cl (2.98 Å) per nm², for the two new faces together.", "The slab is bare and stoichiometric. A learned potential (PET-OMat) chose its cut and starting positions, from which r²SCAN+rVV10 relaxed it, with its middle held. A reconstruction may have been missed.", "The values leave out spin–orbit coupling.", "The remaining notes are on the crystal's structure and ground state.", "The gap in r²SCAN+rVV10 is typically 20 to 30% too narrow, by our tests."], "values": {"surface_energy_J_per_m2": 0.27, "ionisation_energy_eV": 7.35, "electron_affinity_eV": 3.61, "ionisation_energy_hse06_eV": 7.68, "electron_affinity_hse06_eV": 3.4, "gap_at_face_eV": 3.74, "tensile_surface_stress_averaged_over_directions_N_per_m": -0.1, "outer_atoms_move_out_from_slab_middle_A": {"Cl": -0.01}}, "structure": {"cell": {"a": 4.698, "b": 6.06, "c": 13.56, "alpha": 80.92, "beta": 88.99, "gamma": 89.78}, "sites": [["Sn", "2i", 0.1853, 0.4382, 0.3664], ["Sn", "2i", 0.2114, 0.7573, 0.0688], ["H", "2i", 0.0296, 0.9669, 0.7137], ["H", "2i", 0.3541, -0.0123, 0.6431], ["H", "2i", 0.3454, 0.8453, 0.7696], ["C", "2i", 0.2602, 0.9843, 0.7174], ["P", "2i", 0.3293, 0.2406, 0.7602], ["O", "2i", 0.2052, 0.2334, 0.866], ["O", "2i", 0.2201, 0.436, 0.685], ["O", "2i", 0.3428, 0.7265, 0.2318], ["Cl", "2i", 0.2094, 0.333, 0.1029], ["Cl", "2i", 0.2203, 0.749, 0.4703]], "relaxed_in": "r²SCAN+rVV10", "starting_structure": "a measured one from the Crystallography Open Database", "slab": {"atoms": 48, "thickness_A": 26.8, "surface_cell": {"a": 4.7, "b": 6.06, "gamma": 89.8}}}, "ground_state": {"method": "r²SCAN+rVV10", "program": "dft", "energy_above_hull_meV_per_atom": 0, "magnetic_order": "none"}, "notes_on_the_results": {"notes": ["Another cut of this face gives 0.21 J/m².", "Some cuts of the crystal, or forms of them, were left out for a molecule that they have, so a lower one may have been missed. A crystal with a scheduled precursor beside another sort of molecule isn't calculated here, since that molecule could be a reagent, and Schedule 2B of the Chemical Weapons Convention lists the precursor as one for chemical weapons."]}, "run_times": {"this_property": ["The learned potential PET-OMat, first guess at the structure, which DFT may not use (24 atoms): 11 s on 4 vCPUs (Intel Xeon).", "The learned potential PET-OMat, screening and relaxations of candidate slabs, 4 runs: from 96 s (at most 128 atoms, 1 face) to 15 min (at most 128 atoms, 16 faces) on 16 vCPUs (AMD EPYC), summing to 28 min.", "r²SCAN+rVV10 relaxation in a fixed cell, 10 runs (cell with vacuum): from 12 s (24 atoms, 12 k-points, 6 steps) to 88 s (96 atoms, 8 k-points, 6 steps) on 16 vCPUs (AMD EPYC), summing to 8.5 min.", "r²SCAN+rVV10 single point, 16 runs: from 7 s (24 atoms, 40 k-points) to 55 s (96 atoms, 10 k-points, cell with vacuum) on 16 vCPUs, summing to 6.2 min.", "r²SCAN+rVV10 single point, 2 runs (24 atoms, 6 k-points, cell with vacuum): 14 to 15 s each on 4 vCPUs (AMD EPYC).", "r²SCAN+rVV10 single point with band energies, 6 runs: from 11 s (24 atoms, 24 k-points, bands at 1 k-point) to 1.7 min (96 atoms, 10 k-points, bands at 22 k-points, cell with vacuum) on 16 vCPUs (AMD EPYC), summing to 5.8 min.", "r²SCAN+rVV10 single point with band energies (24 atoms, 12 k-points, bands at 1 k-point): 10 s on 4 vCPUs (AMD EPYC).", "HSE06 single point with band energies (24 atoms, 12 k-points, bands at 4 k-points): 16 s on 16 vCPUs (AMD EPYC).", "HSE06 single point, 5 runs (cell with vacuum): from 19 s (24 atoms, 6 k-points) to 1.9 min (72 atoms, 3 k-points) on 16 vCPUs (AMD EPYC), summing to 4.8 min.", "Together these used 14 vCPU-hours.", "These runs were for 5 cuts of its faces together."]}}